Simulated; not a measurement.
{"formula": "CsKFe2S4", "space_group": "C2", "property": "magnetic ordering temperature, exchange couplings and magnons", "method": {"name": "r²SCAN linear response, with a classical Monte Carlo", "program": "The DFT code and UppASD 6.0.2", "known_error": "On insulators it came within a fifth of the measured ordering temperature for 10 of 16 in our first test, but within a quarter for only 3 of 11 in a second, where it gave 0.5 to 5 times the measured one."}, "notes": ["The spins are turned slightly, with all the electrons free to relax, and the energy is mapped on E = −Σ J e·e over pairs of unit vectors, so a positive J favours parallel spins.", "The response is on a k-mesh of 108 points, with 92 empty bands and a smearing of 0.05 eV.", "The Curie–Weiss temperature is much rougher than an ordering temperature, and can have the wrong sign where couplings compete.", "A coupling's neighbours are the number of such pairs that an atom of its first site has, on average.", "With the same couplings, quantum spins S would have mean-field and Curie–Weiss temperatures (S + 1)/S times as large as these classical ones.", "For Cr, Mn, Fe and Ni, r²SCAN's couplings are about 1.1 to 1.7 times too strong (judging by Alaei et al., arXiv:2504.15764). Classical spins order too low, which partly hides that in the temperature.", "An element's sites are numbered as they come in the structure.", "The remaining notes are on the crystal's structure and ground state.", "Without a U, the gap in r²SCAN+rVV10 of a compound with moments on an open d shell can be several times too narrow.", "r²SCAN+rVV10 can choose the wrong magnetic order, or give one to a crystal that really has none."], "caution": "Some of these results are doubtful; see the notes after them.", "values": {"curie_temperature_K": null, "mean_field_temperature_K": 1980, "curie_weiss_temperature_K": -2280, "model_keeps_the_order": true, "magnon_bandwidth_meV": 233, "mean_spins_with_what_they_induce_μB": {"Fe1": 4.13, "Fe2": 4.13}, "chief_couplings": [{"pair": "Fe1–Fe2", "distance_Å": 2.72, "neighbours": 2, "spins": "opposed", "J_meV": -269.2}, {"pair": "Fe1–Fe2", "distance_Å": 6.66, "neighbours": 2, "spins": "opposed", "J_meV": -3.1}, {"pair": "Fe1–Fe2", "distance_Å": 7.94, "neighbours": 2, "spins": "opposed", "J_meV": -1.8}, {"pair": "Fe1–Fe1", "distance_Å": 5.45, "neighbours": 2, "spins": "parallel", "J_meV": -17.5}, {"pair": "Fe2–Fe2", "distance_Å": 5.45, "neighbours": 2, "spins": "parallel", "J_meV": -16.9}]}, "structure": {"cell": {"a": 7.189, "b": 11.79, "c": 5.448, "beta": 112.12}, "sites": [["Cs", "2a", 0, 0, 0], ["K", "2b", 0, 0.2888, 0.5], ["Fe", "2a", 0, 0.6466, 0], ["Fe", "2b", 0, 0.6512, 0.5], ["S", "4c", 0.1837, 0.5419, 0.3455], ["S", "4c", 0.1941, 0.7518, 0.8499]], "relaxed_in": "r²SCAN+rVV10", "starting_structure": "a calculated one from the Open Quantum Materials Database"}, "ground_state": {"method": "r²SCAN+rVV10", "program": "dft", "energy_above_hull_meV_per_atom": 14, "magnetic_order": "ferrimagnetic"}, "notes_on_the_results": {"notes": ["In this calculation it is an insulator.", "All of one atom's couplings add up to: Fe1 +511, Fe2 +513 meV. In such a sum each counts as positive where it favours this order. The model fades them out between 7 and 14 Å, and each sum is of the faded ones, though the chief couplings are given whole. In the model, parallel spins lie 551 meV per spin above this order, with the structure held.", "In the model this order is stable against every small turn, so no spiral, canting or other order lies lower.", "In a classical Monte Carlo (UppASD) it orders at 232 K, against 1980 K in mean field. Its couplings of over a twentieth of the strongest join the spins only into chains. The Monte Carlo's figure then rests on what little holds the order together, and on the shape of the sample that was simulated, so it isn't given as a value. Whether and where the real crystal orders would also depend on quantum fluctuations and on the anisotropy, which is left out.", "The magnons are from linear spin-wave theory without anisotropy, and long waves travel at 97 km/s in the fastest direction and 8.7 in the slowest.", "The remaining notes are on the crystal's structure and ground state.", "Its opposed Fe moments are equal, as in an antiferromagnet, and it counts as ferrimagnetic only because no symmetry relates their sites."]}, "run_times": {"this_property": ["r²SCAN single point (8 atoms, 80 k-points, spin-polarised, light settings): 20 s on 4 vCPUs (Intel Xeon).", "r²SCAN single point with exchange couplings (8 atoms, 108 k-points, spin-polarised): 1.7 min on 16 vCPUs (Intel Xeon).", "UppASD, classical Heisenberg Monte Carlo temperature scan with the model's ground state and spin waves (2 spins and 118 couplings per cell, supercells of some thousands of spins): 21 s on 16 vCPUs (AMD EPYC).", "Together these used 34 vCPU-minutes."]}}